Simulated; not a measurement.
{"film": "amorphous In–Y oxide (In:Y = 5:1)", "defect": "one H in an oxygen vacancy", "series": "Single H atoms in oxygen vacancies in amorphous In–Y oxide (In:Y = 5:1), from site to site", "method": "Plane-wave PAW DFT in our DFT code, at the one k-point (¼, ¼, ¼) and at the film's own fixed lattice. r²SCAN found the structures, with the middle of a smooth cutoff at 330 eV in the searches and then at 540 eV. HSE06, DD-PBE0 and HISS are single points at those structures, at 510 eV. DD-PBE0 has 1/ε∞ = 0.248 of exact exchange, by the film's calculated ε∞, and HISS is a double range-separated hybrid. An even number of electrons was relaxed without spin, and then tested for a lower magnetic state in r²SCAN, but in the hybrids only at saddles with a narrow gap. \"HSE06, relaxed\" is no single point, but has each structure converged again in HSE06. At each charge DFT relaxed starting structures about the site, and for a full shell that stayed there a learned potential proposed more. The lowest form at the site was taken, which needn't be the lowest in the cell. Where hops were searched, it then settled, step by step, into any lower minimum that it reaches with its electrons kept, either over less than 0.2 eV or, if that minimum is no hop away, by a way no higher than its lowest hop. Values are for the settled form unless they say otherwise. Only forms with the H on metal were searched, and a hydroxyl beside trapped electrons may lie lower, as one did by 1.1 eV in r²SCAN in a cell of amorphous SnO₂. Further electrons count as the defect's if a metal within 4.2 Å of the H has a good share of them, so their trap may be a new bond beside it. Some starts at −1 moved metals, an O or the H by 1 to 3 Å to make room for one, and how fast such a form arises is unknown. The learned potential followed up only the first round of those starts, and only where that gave a new or lower form. A formation energy has the Fermi level at the conduction edge, counts O from ½O₂ and H from ½H₂ at rest, and has Kumagai and Oba's correction for a charge's images. A level (q/q′) is the Fermi level at which those charges tie. Levels are counted from the same method's conduction edge in the perfect cell, with its atoms at rest, so a negative one is in the gap and a positive one in the band. That edge is at Γ, from a 2×2×2 mesh. Electrons that spread over more than a quarter of the atoms are the band's, and give no value. Atoms' shares and charges, lengths and harmonic wavenumbers are r²SCAN's. A free energy adds the ideal gas and three modes for each atom that comes or goes, and no other change in the film's vibrations or edges. To see whether the glass itself had relaxed, each full shell's form was undone, with any missing O put back in the best of up to 25 holes. A form one hop away wasn't, and may include such a gain. It's the end of one of the lowest few hops, and others may end lower. A metal counts as bonded to O and to H within 2.65 and 2.45 Å for In and 2.95 and 2.7 Å for Y. A bond to O is broken or made if it passes that by 0.15 Å on both sides. Coordinates are in Å from the O, the vacant site, the H or the middle of two H.", "film's_making": "The film is modelled by 6 cubic and periodic cells of 150 atoms, with no surface and no hydrogen of their own. They're fully oxidised (In at +3, Y at +3), so no cation dopes them, and they have no carriers. A learned potential cooled each from a melt, at 30 K/ps from 1,900 to 700 K, at no pressure. Its cations began mixed at random, and cells so small can't show whether they would separate. 2 more of this film's cells were dropped for beginning to crystallise. r²SCAN relaxed the cells to zero pressure, though a cube keeps a shear stress, mostly of 1 to 2 GPa, and aged them: it put a vacancy (neutral, and +2) or a proton at each O, or a hydride beside each metal atom, relaxed, undid that and relaxed again, and kept forms that were over 0.04 eV lower with no O–O or metal–metal bond. A wider search can still find lower ones. A sputtered or ALD film isn't made so, and its structure may differ.", "known_errors": "A random sample of defects was repeated, across some tens of amorphous oxides of In or Sn with various other cations. At the same structures, 34 r²SCAN levels differed in VASP by 0.03 eV, and 70 formation energies by 0.05 (root mean squares; 2 and 4% of the gap). From each method's conduction edge, 136 levels lay on average 0.53 eV higher in r²SCAN than in the RPA with G₀W₀'s edge, and 0.38 higher in HSE06 (20 and 14% of G₀W₀'s gap). DD-PBE0's and HISS's differed from the RPA's by 2 and 4% of it (root mean squares), though their gaps are 19 and 23% wider. None of those was a one-electron level, or that of a hydroxyl's own search. The following tests are of the same methods in amorphous In–Ga–Zn oxides, and not in this film. At 34 sites r²SCAN's search was repeated with twice the effort and another seed. Of their 60 forms, 49 kept their energy within 0.05 eV. Seven came out lower, by up to 0.4 eV (about 30% of r²SCAN's gap), and four higher, by up to 0.75. Forms in five compositions were relaxed again in cells eight times as large, in r²SCAN at the lower cutoff and with no new search. Some bare vacancies then gave their electrons to the band, and fell by 0.4 to 1.5 eV (30% of r²SCAN's gap or more), so the small cell can hold forms that a film wouldn't. They were all three neutral ones whose filled level lay within 0.3 eV of the conduction edge, three of 13 from there to 0.7, and seven of nine at +1 within 0.6, but none of 13 deeper forms. With electrons kept at the defect, 39 levels moved by 0.05 eV (root mean square; 4% of that gap), and 81 formation energies by 0.06, but 20 others, in which more than five atoms move over 0.5 Å, by 0.18 (15%). Those tests were made before starts that rearrange the film were added at −1. With about twice the starts, that form's energy then stayed within 0.05 eV at 11 of 16 sites, fell at two, by up to 0.7 eV (about half of r²SCAN's gap), and rose at three, by up to 0.5. In cells eight times as large, 20 forms with two electrons trapped beside one H were relaxed again too. Five of the nine whose filled level lay over r²SCAN's conduction edge or within 0.3 eV of it gave them to the band, but none of 11 deeper ones. With their electrons kept, their levels moved by 0.05 eV (root mean square; 3% of r²SCAN's gap).", "lab_check": "Nothing that this method gives for defects in this film has been checked against measurements. Against six measured amorphous oxides with Sn or Mg, HSE06's gaps were on average 31% too narrow, and HISS's and DD-PBE0's 12 and 15% off (root mean squares). What follows is of the same method in oxides of In, Ga and Zn alone. We found no measured thermodynamic level or formation energy of this defect in an amorphous film, so those and their trends with composition are unchecked. In crystalline ZnO, r²SCAN makes H on an O site a shallow donor, as is observed. Five of hydrogen's harmonic wavenumbers in crystalline ZnO and In₂O₃ were 5.3% from measured ones in r²SCAN (root mean square, with the stretches' anharmonicity taken out), which just misses our bar of 5%. This defect's two were 8% low and 5% high. HSE06's gap of amorphous InGaZnO₄ is 21% under measured ones, and DD-PBE0's and HISS's are 8 to 9% over.", "cell": {"atoms": "In50 Y10 O90", "side_Å": 12.63, "film's_density_g/cm³": 6.63}, "site": "cell 1, site 140 (In3Y), an O that was chosen at random, apart from its cell's others", "that_O_in_the_perfect_film": {"its_metals_(and_how_many_O_each_has)": "In at 2.12 Å (5 O), In at 2.13 Å (5 O), In at 2.27 Å (6 O), Y at 2.39 Å (7 O)", "Bader_charge_e": -1.28, "electron's_potential_energy_over_the_mean_at_O_eV": -0.11, "atoms_within_3.5_Å_xyz": "O 0.00 0.00 0.00; In 0.63 -1.66 1.16; In 0.82 1.46 1.32; In -2.04 0.01 -1.01; Y 0.77 -1.11 -1.97; O -1.20 -2.08 -1.15; O -0.55 0.64 -2.58; O 2.25 -1.74 -0.24; O -1.45 -1.63 1.93; O 2.72 1.01 0.65; O -0.94 2.54 1.39; O 0.19 0.80 3.27"}, "cell's_gap_eV": {"r²SCAN": 1.58, "HSE06": 2.46, "DD-PBE0": 3.14, "HISS": 3.31, "HSE06, relaxed": 2.53}, "calculated_static_permittivity_in_the_correction": 16.1, "charges": [{"charge": "+1", "starting_structures": "29", "hydrogen_is": "H on metal", "hydrogen": [{"nearest_O_Å": 2.457, "its_metals": "In at 1.83 Å (4 O), In at 1.88 Å (4 O)", "Bader_charge_e": -0.42}], "from_the_chosen_site_Å": 0.61, "film's_change": {"furthest_move": "O by 1.02 Å", "move_over_0.5_Å": "7 O and 2 In", "bonds_broken": "7 In–O and 1 Y–O", "bonds_made": "5 In–O"}, "atoms_within_3.5_Å_xyz": "H 0.00 0.00 0.00; In 0.43 -1.66 0.62; In 0.65 1.56 0.84; O -0.81 0.73 -2.20; O -1.68 -1.51 1.36; O 1.95 -1.61 -0.86; O 2.45 1.16 -0.15; Y 0.46 -1.00 -2.62; O -0.08 0.87 2.73; In -2.54 -0.13 -1.38; O -1.35 -1.99 -1.63; O -1.15 2.62 0.87; O 0.88 -2.16 2.58", "H's_wavenumbers_cm⁻¹": [1560, 1009, 717], "formation_energy_eV": {"r²SCAN": 3.04, "HSE06": 2.87, "DD-PBE0": 3.19, "HISS": 3.36, "HSE06, relaxed": 2.92}, "of_which_the_images'_correction_in_r²SCAN_eV": 0.03, "a_lower_form_one_hop_away": {"hop": "from H on metal to a hydroxyl", "barrier_in_r²SCAN_eV": 0.51, "formation_energy_eV": {"r²SCAN": 2.25, "HSE06": 2.0, "DD-PBE0": 2.32, "HISS": 2.6, "HSE06, relaxed": 2.04}}, "to_add_for_a_free_energy_eV": {"note": "Those two gases can't be in equilibrium together. In H₂, water sets a far lower potential for O, which wasn't calculated."}}, {"charge": "0", "starting_structures": "8, of which 5 gave electrons to the conduction band", "hydrogen_is": "H on metal", "hydrogen": [{"nearest_O_Å": 2.445, "its_metals": "In at 1.87 Å (3 O), In at 1.97 Å (5 O), Y at 2.65 Å (6 O)", "Bader_charge_e": -0.46}], "trapped_electrons": {"of_the_highest_filled_level": "In with 4 O has 20% (and gains 0.33 e), In with 3 O has 11% (and gains 0.32 e)", "closest_of_those_metals": "In–In at 2.94 Å, against 3.13 in the perfect film"}, "from_the_chosen_site_Å": 0.57, "film's_change": {"furthest_move": "O by 0.89 Å", "move_over_0.5_Å": "2 O and 2 In", "bonds_broken": "3 In–O", "bonds_made": "4 In–O"}, "trapped_electrons'_Kohn–Sham_level_eV": {"r²SCAN": 0.14, "HSE06": -0.26, "DD-PBE0": -0.9, "HISS": -0.73}, "formation_energy_eV": {"r²SCAN": 3.77, "HSE06": 3.51, "DD-PBE0": 3.53, "HISS": 3.76}}, {"charge": "−1", "starting_structures": "83, of which 44 gave electrons to the conduction band and 4 went to another place or bonding", "hydrogen_is": "H on metal", "hydrogen": [{"nearest_O_Å": 2.468, "its_metals": "In at 1.81 Å (5 O), In at 2.00 Å (3 O)", "Bader_charge_e": -0.45}], "trapped_electrons": {"of_the_highest_filled_level": "In with 4 O has 19% (and gains 0.57 e), In with 3 O has 13% (and gains 0.50 e)", "closest_of_those_metals": "In–In at 2.74 Å, against 3.13 in the perfect film"}, "from_the_chosen_site_Å": 0.81, "film's_change": {"furthest_move": "O by 0.97 Å", "move_over_0.5_Å": "2 O and 2 In", "bonds_broken": "3 In–O", "bonds_made": "3 In–O"}, "atoms_within_3.5_Å_xyz": "H 0.00 0.00 0.00; In -1.53 -0.38 -0.89; In 1.22 0.39 1.53; O 0.17 0.19 -2.46; O -0.16 2.03 1.61; O -0.56 -2.45 -0.98; Y 1.37 -1.65 -1.83; O -2.88 0.35 0.69; O -1.86 1.95 -1.33; O -0.91 -1.90 2.15; In -0.02 2.28 -2.23; In -2.11 2.43 0.73; O 1.38 2.95 -0.80; In 1.93 -2.26 1.56; O 3.23 0.69 0.88", "H's_wavenumbers_cm⁻¹": [1595, 680, 628], "trapped_electrons'_Kohn–Sham_level_eV": {"r²SCAN": 0.19, "HSE06": -0.24, "DD-PBE0": -0.88, "HISS": -0.64}, "formation_energy_eV": {"r²SCAN": 4.23, "HSE06": 3.74, "DD-PBE0": 3.46, "HISS": 3.69}, "of_which_the_images'_correction_in_r²SCAN_eV": 0.1, "to_add_for_a_free_energy_eV": {"for its H, against 0.05 bar of H₂": {"100 °C": 0.29}, "note": "Those two gases can't be in equilibrium together. In H₂, water sets a far lower potential for O, which wasn't calculated."}}], "level_(+1/−1)_from_the_conduction_edge_eV": {"r²SCAN": 0.59, "HSE06": 0.43, "DD-PBE0": 0.14, "HISS": 0.16}, "that_level_with_the_lower_forms_one_hop_away_eV": {"r²SCAN": 0.99, "HSE06": 0.87, "DD-PBE0": 0.57, "HISS": 0.54}, "stable_charge_at_the_conduction_edge,_before_any_hop": {"r²SCAN": "+1", "HSE06": "+1", "DD-PBE0": "+1", "HISS": "+1"}, "those_methods_agree_on_it": true, "formation_energy_of_this_site's_vacancy_with_no_H,_before_any_settling_elsewhere,_by_charge_eV": {"+2": {"r²SCAN": 3.35, "HSE06": 3.27, "DD-PBE0": 3.9, "HISS": 4.18, "HSE06, relaxed": 3.35}, "0": {"r²SCAN": 3.21, "HSE06": 2.84, "DD-PBE0": 2.86, "HISS": 3.16}}, "energy_of_filling_it_from_H₂,_for_each_H,_with_electrons_at_the_conduction_edge_eV": {"from charge 0 to +1": {"r²SCAN": -0.17, "HSE06": 0.04, "DD-PBE0": 0.33, "HISS": 0.21}, "from charge +2 to +1": {"r²SCAN": -0.31, "HSE06": -0.39, "DD-PBE0": -0.71, "HISS": -0.82, "HSE06, relaxed": -0.43}}, "notes": ["At charge 0, in r²SCAN, HSE06 and relaxed HSE06, the highest filled level lies over the conduction edge or within 0.6 eV of it, so in a larger cell the band may take its electrons.", "At charge 0, relaxing in HSE06 led to another structure, with a move of 0.8 Å, so that has no value.", "At charge −1, in r²SCAN and HSE06, the highest filled level lies over the conduction edge or within 0.3 eV of it, so in a larger cell the band may take its electrons.", "At charge −1, relaxing in HSE06 led to another structure, with a move of 0.7 Å, so that has no value.", "At charge −1, a start in which the vacancy or its H went to another place or bonding lay 0.3 eV lower in the search.", "At charge −1, the film doesn't go back once the defect is undone, but in r²SCAN stays 0.11 eV over where it began."], "note_on_the_runs": "A run of rough relaxations has up to four, with the time of all and the steps of the longest.", "run_times": ["rough r²SCAN relaxations of a search, in our DFT code, 54 runs (150 atoms): 58 to 2,071 s each on 4 vCPUs (AMD EPYC, AMD EPYC 9755, Intel Xeon).", "relaxations with a learned potential, and not DFT, 3 runs (150 atoms): 6 to 12 s each on one shared H100.", "r²SCAN relaxation and single point, in our DFT code, 5 runs (150 atoms): 228 to 416 s each on 8 vCPUs (AMD EPYC, AMD EPYC 9755, Intel Xeon).", "single points in HSE06, DD-PBE0, HISS, with the search for lower states, in our DFT code, 4 runs (150 atoms): 48 to 141 s each on one H100.", "HSE06 relaxation and single point, in our DFT code, 4 runs (150 atoms): 23 to 69 s each on one H100.", "r²SCAN force constants by finite differences, in our DFT code, 3 runs (150 atoms): 137 to 275 s each on 8 vCPUs (AMD EPYC, AMD EPYC 9755, Intel Xeon).", "the molecule O₂ in each method, in our DFT code (2 atoms): 44 s on one H200.", "the molecule H₂ in each method, in our DFT code (2 atoms): 56 s on one H200.", "single points in r²SCAN, HSE06, DD-PBE0, HISS, with the search for lower states, in our DFT code (150 atoms): 115 s on one H100.", "single points in HSE06, with the search for lower states, in our DFT code (150 atoms): 36 s on one H100."]}